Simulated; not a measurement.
{"formula": "MgGeF6", "space_group": "R-3", "property": "electric field gradients and quadrupole couplings", "method": {"name": "r²SCAN", "program": "dft", "known_error": "In our tests on 74 crystals, 83 quadrupole couplings of various elements lay typically 10% from the measured ones, and within 25% four times in five, though small ones can be far off."}, "notes": ["The gradients are for atoms at rest. Vzz is the tensor's principal value of largest size. A coupling is the size of eQVzz/h, for the isotope's tabulated quadrupole moment Q (Stone, IAEA, INDC(NDS)-0833, 2021).", "The remaining notes are on the crystal's structure and ground state.", "The gap of a halide in r²SCAN is typically 25 to 35% too narrow, by our tests."], "values": {"sites": {"Mg": {"Vzz_1e21_V_per_m2": -0.133, "asymmetry": 0.0, "Vzz_axis": "along c", "isotope": "25Mg", "quadrupole_coupling_size_MHz": 0.64, "highest_NQR_line_MHz": 0.192}, "Ge": {"Vzz_1e21_V_per_m2": -0.3, "asymmetry": 0.0, "isotope": "73Ge", "quadrupole_coupling_size_MHz": 1.44, "highest_NQR_line_MHz": 0.241}, "F": {"Vzz_1e21_V_per_m2": 15.2, "asymmetry": 0.11}}}, "structure": {"cell": {"a": 5.01, "c": 13.119}, "sites": [["Mg", "3a", 0, 0, 0], ["Ge", "3b", 0, 0, 0.5], ["F", "18f", 0.0183, 0.4027, 0.2458]], "relaxed_in": "r²SCAN", "starting_structure": "a calculated one, made by putting other elements into a structure from the Materials Project or the Crystallography Open Database and relaxing it with the learned potential PET-OMat"}, "ground_state": {"method": "r²SCAN", "program": "dft", "energy_above_hull_meV_per_atom": 0, "magnetic_order": "none"}, "run_times": {"this_property": ["r²SCAN single point with electric field gradients (8 atoms, 432 k-points): 5 s on 4 vCPUs (AMD EPYC)."]}}